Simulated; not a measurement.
{"formula": "Mg3ZnTe4", "space_group": "P-43m", "property": "point defect", "of": {"defect": "interstitial Mg"}, "method": {"name": "HSE06 supercell at one k-point, with the atoms held where r²SCAN+rVV10 left them after a search in PBEsol, and corrected for its size", "program": "VASP 6.6.1, with our DFT code for the band gap and the permittivities, and pydefect 0.10.1 for the correction", "known_error": "This sort of defect wasn't checked systematically, but donors' levels deeper than 0.1 eV were 0.3 eV from measured ones on average, and anion vacancies' 0.5 eV."}, "notes": ["Only a few of its possible places were calculated, so a lower one may have been missed. Only the nearest neighbours are listed, so longer bonds may be left out.", "The remaining notes are on the crystal's structure and ground state.", "The gap in r²SCAN+rVV10 is typically 20 to 30% too narrow, by our tests.", "With spin–orbit coupling a gap in r²SCAN+rVV10 is usually too narrow, so it needn't be nearer the real one than the gap without."], "caution": "Some of these results are doubtful; see the notes after them.", "values": {"host_band_gap_eV": 2.82, "stable_charges": [2, 1, 0], "further_charges_may_be_stable": true, "transition_levels": [{"charges": "+2/+1", "above_valence_band_eV": 2.25, "below_conduction_band_eV": 0.58}, {"charges": "+1/0", "above_valence_band_eV": 2.48, "below_conduction_band_eV": 0.34}]}, "structure": {"cell": {"a": 6.351}, "sites": [["Mg", "3c", 0, 0.5, 0.5], ["Zn", "1a", 0, 0, 0], ["Te", "4e", 0.242, 0.242, 0.242]], "relaxed_in": "r²SCAN+rVV10", "starting_structure": "a calculated one from the Alexandria database"}, "ground_state": {"method": "r²SCAN+rVV10", "program": "our DFT code", "energy_above_hull_meV_per_atom": 15, "magnetic_order": "none"}, "notes_on_the_results": {"notes": ["Charges from +2 to 0 were calculated, in a supercell of 48 atoms whose images lie 11.0 Å apart. There, at one k-point, VASP relaxed six defect structures with PBEsol, and then, with r²SCAN+rVV10, the best at each charge that the defect held. A relaxation stops, often at its first step in the second functional, once it is predicted to gain under 4 meV more in the first or 8 meV in the second, and that gain is counted. One that runs out of steps may have up to 50 meV left. The size correction (after Kumagai and Oba) uses a static permittivity of 8.0.", "VASP then ran HSE06 on four of the defect's structures and on the perfect cell, with the atoms held. Those are the states that were stable in r²SCAN or might become so, and the hybrid hasn't tested any other charge. The valence-band top is the perfect cell's highest level, moved by r²SCAN's step from its k-point to the true top, and the gap of 2.8 eV is HSE06's by our DFT code. These values leave out spin–orbit coupling, which narrows the ground state's gap by 0.26 eV.", "As the Fermi level rises through the gap, the defect's charge goes from +2 to +1, then 0. (+2/+1) lies 2.25 eV above the valence-band top and 0.58 eV below the conduction-band bottom. (+1/0) lies 2.48 eV above the valence-band top and 0.34 eV below the conduction-band bottom. No negative state was found to be stable in the gap.", "Counting from the valence-band top, the study from r²SCAN+rVV10's energies, in the same gap, has (+2/+1) at 2.02 eV; (+1/0) unsettled at 2.68 eV. Not all of that study's levels are settled.", "At a charge of +2, it has 4 Te at 2.75 Å, 2 Zn at 3.30 Å and 2 Mg at 3.35 Å. At a charge of +1, with one unpaired electron and 62% of the atoms' spin on one Mg and four Zn, it has 4 Te at 2.86 Å and 6 Mg at 3.29 Å. At a charge of 0, it has 4 Te at 2.98 Å and 6 Mg at 3.19 to 3.23 Å.", "The study in r²SCAN traps an electron 0.80 eV from the conduction-band bottom, at a charge of +1. Methods can differ by half an eV or more on such a carrier, even on one structure.", "No run was made at a negative charge, since the search stops where PBEsol shows no level of the defect's own for more electrons, so such a state isn't ruled out.", "The charge +1 is stable by only 0.11 eV, which is within this method's error, so it may not be stable at all. HSE06 often makes so wide a gap too narrow, by a few tenths of an eV or, in the widest, by over 2 eV, so levels may lie further from one edge or both than is given, and one just inside the true gap may be missed."]}, "run_times": {"this_property": ["Our DFT code, r²SCAN single point, 2 runs (8 atoms): 4 s (32 k-points) and 30 s (256 k-points) on 4 vCPUs (Intel Xeon).", "Our DFT code, r²SCAN single point with band energies, 3 runs (8 atoms): from 7 s (32 k-points, bands at 4 k-points) to 11 s (32 k-points, bands at 19 k-points) on 4 vCPUs (Intel Xeon), summing to 25 s.", "Our DFT code, HSE06 single point (8 atoms, 32 k-points): 23 s on 16 vCPUs (Intel Xeon).", "Our DFT code, r²SCAN DFPT Γ-point phonons, permittivity and Born charges with their ground state (8 atoms, 54 k-points, 96-point k-mesh for the field's response in a reduced basis): 14 min on 4 vCPUs (Intel Xeon).", "pydefect, finite-size charge corrections, 13 runs: 2 to 4 s each on 4 vCPUs (Intel Xeon), summing to 31 s.", "Its runs, timed or not, include those on the perfect crystal, and the semilocal search for the defect's structures."]}}